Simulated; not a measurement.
{"material": "Hf0.5Zr0.5O2 with Sr on 6.25% of the cation sites and compensating vacancies on 3.12% of the O sites, as a (001) film at +2% biaxial strain", "wanted": "its permittivity, stiffness and piezoelectric constants", "series": ["Hf0.5Zr0.5O2 with n Sr on cation sites and n anion vacancies, in a cell of 32 formula units, as a (001) film at +2% strain: the number n changes", "Hf0.5Zr0.5O2 with 2 Sr on cation sites and 2 anion vacancies, in a cell of 32 formula units, as a (001) film: the strain changes", "Fluorite oxides with 2 Sr on cation sites and 2 anion vacancies, in a cell of 32 formula units, as a (001) film at +2% strain: the host changes", "Hf0.5Zr0.5O2 with 2 X on cation sites and 2 anion vacancies, in a cell of 32 formula units, as a (001) film at +2% strain: the element X changes"], "method": "Plane-wave PAW DFT in our DFT code, at 0 K, in a neutral periodic cell of 32 formula units, Hf15Zr15Sr2O62, with a smooth cutoff centred at 570 eV (510 in HSE06). Structures were searched with the learned potential PET-MAD, and relaxed on the forces of r²SCAN+rVV10. The cations are in one fixed quasi-random arrangement. Vacancies and guest anions are on the lowest sites that a search of each stress-free phase found. The search for the tetragonal phase leans against forms in which Hf and Zr lose their eighth bond, so such a form can lie lower. The film is a bulk cell with no surfaces, whose plane is held at this strain from the same composition's stress-free polar phase (positive is tensile). It can stretch and shear out of that plane. The other phases are clamped to that plane, each in the lowest of the orientations that fit it best. One that wasn't found may last in an orientation that fits less well. Values in r²SCAN, PBEsol and LDA are each relaxed again in that functional, on its own lattice. Gaps are between the last filled and the first empty level on four k-points that include Γ, after a search for lower electronic states, and HSE06's are on the r²SCAN+rVV10 structures. Optical permittivities and Born charges are by perturbation theory, on k-points that our DFT code refines. The ions' harmonic response, the stiffness and the Berry phases are by finite differences on the k-point (¼, ¼, ¼).", "definitions": "Permittivities are relative and at fixed strain, stiffnesses are at fixed field, and piezoelectric constants are the proper ones. All are those of one domain, with no part from moving walls, hopping defects or a change of phase. Axes 1, 2 and 3 are x, y and z, which lie along or near each cell's a, b and c. In the polar phase a is the long axis, and c points along the polarisation as counted from the fluorite structure. The tetragonal phase has a cell like the fluorite's, and its fourfold axis is that of its largest shift, which is usually a. d33f is along the normal of the film, with the plane across it clamped. A mean is a third of the trace. Stiffnesses are the slopes of the stress in the strained state, and C13 is that of σ3. The effective polar frequency is that at which one vibration with all the Born charges' strength would give the ions' part of the permittivity. The shifts are means along axis 3, for a field or a strain along it, and linearity is tested only there. Coordinations are Hoppe's effective ones.", "known_errors": ["Mean errors of r²SCAN+rVV10 against measurements at room temperature, with marks that were set beforehand: monoclinic and polar fluorites' static permittivity, 17% on 4 values (mark 25%); bulk yttria-stabilised zirconia's static permittivity, 21% on 4 values (mark 20%) and 44% on 1 change with doping, which misses; doped tetragonal and cubic films' static permittivity, 41% on 6 values (mark 25%), which misses; yttria-stabilised zirconia's optical permittivity, 9% on 1 value (mark 10%).", "For HfO2 and its alloys alone, the sizes were off by these amounts: static permittivity −31 to +145% (8 values).", "For ZrO2 and its alloys alone, the sizes were off by these amounts: static permittivity −11 to +27% (6 values); optical permittivity +9% (1 value).", "Laboratories differ by up to about half on these permittivities. Stiffnesses, piezoelectric constants, strained films and uncompensated vacancies weren't checked against measurements.", "Against denser k-meshes, in one or two doped cells, the semilocal permittivities, stiffnesses and e33 moved by 0.2% at most, and the shears' e by under 2%, but the one k-point splits tetragonal HfO2's two equal principal values by up to 6%.", "In 16 polar cells VASP, along our DFT code's patterns of shifts, differed on average by 2.9% in the ions' part of ε33, 3.7% in e33 and 0.6% in C33.", "In 3 doped hafnias, the standard deviation between two or three quasi-random arrangements was 0 to 2% in the monoclinic phase's mean static permittivity, 1 to 5% in the polar one's, 18 to 39% in the tetragonal one's and 7 to 43% in e33.", "In 5 doped zirconias, the standard deviation between two or three quasi-random arrangements was 0 to 1% in the monoclinic phase's mean static permittivity, 1 to 10% in the polar one's, 2 to 7% in the tetragonal one's and 3 to 32% in e33."], "doubts": ["Some of these results are doubtful; see the notes after them."], "phases": {"polar orthorhombic (Pca2₁)": {"mean_static_permittivity": {"r²SCAN+rVV10": 25.7, "r²SCAN": 27.1, "PBEsol": 27.2, "LDA": 25.0}, "static_permittivity_normal_to_the_film": {"r²SCAN+rVV10": 27.3, "r²SCAN": 28.7, "PBEsol": 28.3, "LDA": 26.1}, "static_permittivity_11_22_33": {"r²SCAN+rVV10": [22.6, 27.2, 27.3], "r²SCAN": [23.6, 29.0, 28.7], "PBEsol": [24.0, 29.3, 28.3], "LDA": [22.3, 26.6, 26.1]}, "mean_optical_permittivity": {"r²SCAN+rVV10": 4.76, "r²SCAN": 4.72, "PBEsol": 5.17, "LDA": 5.19}, "e33_C_per_m2": {"r²SCAN+rVV10": -1.98, "r²SCAN": -1.97, "PBEsol": -1.89, "LDA": -2.0}, "e31_C_per_m2": {"r²SCAN+rVV10": -2.49, "r²SCAN": -3.06, "PBEsol": -2.44, "LDA": -1.78}, "e32_C_per_m2": {"r²SCAN+rVV10": -2.14, "r²SCAN": -2.33, "PBEsol": -2.06, "LDA": -1.85}, "e15_C_per_m2": {"r²SCAN+rVV10": -0.64, "r²SCAN": -0.83, "PBEsol": -0.65, "LDA": -0.42}, "e24_C_per_m2": {"r²SCAN+rVV10": 0.34, "r²SCAN": 0.23, "PBEsol": 0.36, "LDA": 0.45}, "d33f_pm_per_V": {"r²SCAN+rVV10": -6.26, "r²SCAN": -6.31, "PBEsol": -6.2, "LDA": -6.26}, "C11_C22_C33_GPa": {"r²SCAN+rVV10": [248, 326, 323], "r²SCAN": [197, 315, 321], "PBEsol": [239, 314, 312], "LDA": [297, 338, 323]}, "C23_C13_C12_GPa": {"r²SCAN+rVV10": [97, 76, 74], "r²SCAN": [92, 59, 52], "PBEsol": [96, 76, 73], "LDA": [106, 98, 101]}, "C44_C55_C66_GPa": {"r²SCAN+rVV10": [80, 60, 85], "r²SCAN": [76, 48, 76], "PBEsol": [75, 55, 80], "LDA": [81, 69, 92]}, "gap_eV": {"r²SCAN+rVV10": 3.91, "r²SCAN": 3.97, "PBEsol": 3.48, "LDA": 3.43, "HSE06": 5.01}, "lattice_constants_A": {"r²SCAN+rVV10": [5.38, 5.146, 5.053], "r²SCAN": [5.396, 5.159, 5.072], "PBEsol": [5.371, 5.141, 5.045], "LDA": [5.324, 5.102, 4.996]}, "what_explains_them_in_r²SCAN+rVV10": {"angles_deg": [89.9, 90.1, 90.0], "volume_per_cation_site_A3": 34.98, "density_g_per_cm3": 7.734, "by_element": {"Sr": {"coordination": 6.3, "bond_A": 2.472, "bader_charge_e": 1.6, "mean_born_charge_e": 2.62, "shift_against_O_pm_per_MV_per_cm": 0.82, "shift_against_O_pm_per_percent_of_strain": -2.39}, "Hf": {"coordination": 6.5, "bond_A": 2.136, "bader_charge_e": 2.72, "mean_born_charge_e": 5.19, "shift_against_O_pm_per_MV_per_cm": 0.97, "shift_against_O_pm_per_percent_of_strain": -1.32}, "Zr": {"coordination": 6.3, "bond_A": 2.146, "bader_charge_e": 2.68, "mean_born_charge_e": 5.25, "shift_against_O_pm_per_MV_per_cm": 1.06, "shift_against_O_pm_per_percent_of_strain": -1.39}, "O": {"coordination": 3.2, "bond_A": 2.145, "bader_charge_e": -1.36, "mean_born_charge_e": -2.61}}, "mean_stress_in_the_plane_GPa": 7.5, "anions'_mean_polar_shift_A": 0.254, "vacancies'_and_guest_anions'_sites": [{"what": "anion vacancy", "bonded_sites": ["Hf", "Sr", "Zr"], "nearest_dopant_A": 2.1, "nearest_vacancy_A": 7.1}, {"what": "anion vacancy", "bonded_sites": ["Hf", "Sr", "Zr"], "nearest_dopant_A": 2.1, "nearest_vacancy_A": 7.1}], "effective_polar_frequency_per_cm": 275, "ions'_part_of_the_permittivity_33": {"linear": 22.6, "between fields of ±1 MV/cm": 22.7}, "with_the_ions_clamped": {"e33_C_per_m2": 0.5, "C33_GPa": 396}, "ions'_part_of_e33_C_per_m2": {"linear": -2.49, "between strains of ±0.5%": -2.49}}}, "tetragonal (P4₂/nmc)": {"orientation": "It has its fourfold axis in the film's plane.", "mean_static_permittivity": {"r²SCAN+rVV10": 30.9, "r²SCAN": 32.2, "PBEsol": 32.8, "LDA": 30.3}, "static_permittivity_normal_to_the_film": {"r²SCAN+rVV10": 35.6, "r²SCAN": 38.4, "PBEsol": 38.5, "LDA": 33.7}, "static_permittivity's_principal_values": {"r²SCAN+rVV10": [23.6, 31.0, 38.1], "r²SCAN": [23.1, 32.3, 41.1], "PBEsol": [25.3, 32.6, 40.6], "LDA": [25.3, 29.7, 36.0]}, "mean_optical_permittivity": {"r²SCAN+rVV10": 4.74, "r²SCAN": 4.7, "PBEsol": 5.15, "LDA": 5.17}, "gap_eV": {"r²SCAN+rVV10": 4.44, "r²SCAN": 4.51, "PBEsol": 3.96, "LDA": 3.91, "HSE06": 5.59}, "lattice_constants_A": {"r²SCAN+rVV10": [5.38, 5.146, 5.053], "r²SCAN": [5.396, 5.159, 5.069], "PBEsol": [5.371, 5.141, 5.044], "LDA": [5.324, 5.102, 4.997]}, "share_of_Hf_and_Zr_with_eight_bonds_of_those_that_vacancies_allow": {"r²SCAN+rVV10": 0.27, "r²SCAN": 0.27, "PBEsol": 0.27, "LDA": 0.27}, "what_explains_them_in_r²SCAN+rVV10": {"angles_deg": [89.9, 89.7, 90.0], "volume_per_cation_site_A3": 34.97, "density_g_per_cm3": 7.734, "by_element": {"Sr": {"coordination": 6.6, "bond_A": 2.5, "bader_charge_e": 1.61, "mean_born_charge_e": 2.6, "shift_against_O_pm_per_MV_per_cm": 1.16}, "Hf": {"coordination": 6.2, "bond_A": 2.126, "bader_charge_e": 2.72, "mean_born_charge_e": 5.19, "shift_against_O_pm_per_MV_per_cm": 1.24}, "Zr": {"coordination": 6.4, "bond_A": 2.153, "bader_charge_e": 2.69, "mean_born_charge_e": 5.28, "shift_against_O_pm_per_MV_per_cm": 1.45}, "O": {"coordination": 3.2, "bond_A": 2.147, "bader_charge_e": -1.36, "mean_born_charge_e": -2.62}}, "mean_stress_in_the_plane_GPa": 6.9, "anions'_mean_tetragonal_shift_along_a_b_c_A": [0.29, 0.05, 0.05], "vacancies'_and_guest_anions'_sites": [{"what": "anion vacancy", "bonded_sites": ["Hf", "Sr", "Zr", "Zr"], "nearest_dopant_A": 2.1, "nearest_vacancy_A": 3.3}, {"what": "anion vacancy", "bonded_sites": ["Hf", "Hf", "Sr", "Zr"], "nearest_dopant_A": 2.1, "nearest_vacancy_A": 3.3}], "effective_polar_frequency_per_cm": 245, "ions'_part_of_the_permittivity_33": {"linear": 30.8, "between fields of ±1 MV/cm": 30.9}}}, "monoclinic (P2₁/c)": {"orientation": "It has its long axis (when stress-free) in the film's plane and its twofold axis in the film's plane.", "mean_static_permittivity": {"r²SCAN+rVV10": 18.5, "r²SCAN": 19.1, "PBEsol": 19.4, "LDA": 18.3}, "static_permittivity_normal_to_the_film": {"r²SCAN+rVV10": 20.6, "r²SCAN": 21.1, "PBEsol": 21.7, "LDA": 20.5}, "static_permittivity's_principal_values": {"r²SCAN+rVV10": [15.8, 19.0, 20.7], "r²SCAN": [16.3, 19.6, 21.2], "PBEsol": [16.6, 20.0, 21.8], "LDA": [15.6, 18.7, 20.5]}, "mean_optical_permittivity": {"r²SCAN+rVV10": 4.6, "r²SCAN": 4.57, "PBEsol": 4.98, "LDA": 4.99}, "gap_eV": {"r²SCAN+rVV10": 4.2, "r²SCAN": 4.25, "PBEsol": 3.72, "LDA": 3.66, "HSE06": 5.29}, "lattice_constants_A": {"r²SCAN+rVV10": [5.38, 5.146, 5.152], "r²SCAN": [5.396, 5.159, 5.17], "PBEsol": [5.371, 5.141, 5.154], "LDA": [5.324, 5.102, 5.113]}, "what_explains_them_in_r²SCAN+rVV10": {"angles_deg": [90.1, 99.2, 90.0], "volume_per_cation_site_A3": 35.21, "density_g_per_cm3": 7.683, "by_element": {"Sr": {"coordination": 5.7, "bond_A": 2.404, "bader_charge_e": 1.6, "mean_born_charge_e": 2.68, "shift_against_O_pm_per_MV_per_cm": 0.99}, "Hf": {"coordination": 6.5, "bond_A": 2.118, "bader_charge_e": 2.71, "mean_born_charge_e": 5.13, "shift_against_O_pm_per_MV_per_cm": 0.61}, "Zr": {"coordination": 6.4, "bond_A": 2.132, "bader_charge_e": 2.67, "mean_born_charge_e": 5.19, "shift_against_O_pm_per_MV_per_cm": 0.62}, "O": {"coordination": 3.3, "bond_A": 2.131, "bader_charge_e": -1.35, "mean_born_charge_e": -2.58}}, "mean_stress_in_the_plane_GPa": -0.9, "vacancies'_and_guest_anions'_sites": [{"what": "anion vacancy", "bonded_sites": ["Hf", "Sr", "Zr"], "nearest_dopant_A": 2.1, "nearest_vacancy_A": 7.5}, {"what": "anion vacancy", "bonded_sites": ["Hf", "Sr", "Zr"], "nearest_dopant_A": 2.1, "nearest_vacancy_A": 7.5}], "effective_polar_frequency_per_cm": 335, "ions'_part_of_the_permittivity_33": {"linear": 15.9, "between fields of ±1 MV/cm": 15.9}}}}, "changes": {"from": "Hf0.5Zr0.5O2 with Sr on 6.25% of the cation sites and compensating vacancies on 3.12% of the O sites, as a (001) film at 0% biaxial strain", "the polar phase's static permittivity normal to the film": {"r²SCAN+rVV10": 1.9, "r²SCAN": 2.5, "PBEsol": 2.0, "LDA": 1.1, "methods_agree_on_the_sign": "yes"}, "the polar phase's e33, in C/m²": {"r²SCAN+rVV10": -0.51, "r²SCAN": -0.68, "PBEsol": -0.54, "LDA": -0.41, "methods_agree_on_the_sign": "yes"}, "the polar phase's d33 with its plane clamped, in pm/V": {"r²SCAN+rVV10": -2.01, "r²SCAN": -2.59, "PBEsol": -2.17, "LDA": -1.71, "methods_agree_on_the_sign": "yes"}, "the tetragonal phase's static permittivity normal to the film, with its fourfold axis in the film's plane": {"r²SCAN+rVV10": 0.5, "r²SCAN": 3.0, "PBEsol": 2.2, "LDA": 0.1, "methods_agree_on_the_sign": "too close to tell", "note": "In at least one method the other case's tetragonal cell is far from its pure phase."}}, "r²SCAN+rVV10_structure_of_the_polar_phase": {"cell_A": [[10.76, 0.0, 0.0], [0.0, 10.293, 0.0], [-0.012, 0.021, 10.106]], "fractional_positions": {"Sr": "0.9996 0.0074 0.0011; 0.7510 0.5063 0.7546", "Hf": "0.9833 0.9897 0.5001; 0.0210 0.7522 0.2472; 0.9786 0.4962 0.5025; 0.0097 0.2597 0.7452; 0.7350 0.7606 0.4953; 0.7304 0.2569 0.5029; 0.5007 0.7635 0.7389; 0.5154 0.7549 0.2492; 0.4910 0.4912 0.0034; 0.4863 0.4870 0.5030; 0.5140 0.2536 0.7484; 0.2646 0.9884 0.2513; 0.2387 0.7522 0.9989; 0.2320 0.7565 0.4988; 0.2523 0.2625 0.9895", "Zr": "0.0173 0.7545 0.7501; 0.9877 0.4841 0.9960; 0.0085 0.2692 0.2704; 0.7692 0.9882 0.7447; 0.7656 0.9966 0.2550; 0.7452 0.7671 0.0206; 0.7647 0.4929 0.2479; 0.7326 0.2533 0.9975; 0.4873 0.9864 0.9965; 0.4819 0.9919 0.4977; 0.5153 0.2559 0.2507; 0.2567 0.9893 0.7548; 0.2631 0.4888 0.7424; 0.2678 0.4909 0.2491; 0.2335 0.2522 0.4982", "O": "0.8520 0.8413 0.8682; 0.8886 0.8546 0.6229; 0.8621 0.8619 0.3784; 0.8822 0.8432 0.1352; 0.9503 0.5905 0.8274; 0.8277 0.6027 0.5518; 0.9360 0.5872 0.3143; 0.8134 0.5836 0.0567; 0.8773 0.3340 0.8844; 0.8865 0.3536 0.6201; 0.8599 0.3582 0.3785; 0.8917 0.3582 0.1325; 0.9258 0.0890 0.7885; 0.8113 0.0844 0.5563; 0.9372 0.0913 0.3152; 0.8080 0.0978 0.0833; 0.6085 0.8590 0.8789; 0.6320 0.8849 0.6273; 0.6075 0.8875 0.3767; 0.6366 0.8958 0.1297; 0.5792 0.6473 0.5858; 0.6847 0.6615 0.3182; 0.5752 0.6529 0.0775; 0.6023 0.3728 0.8838; 0.6223 0.3770 0.6201; 0.6139 0.3940 0.3743; 0.6392 0.3873 0.1265; 0.6721 0.1410 0.8280; 0.5665 0.1476 0.5765; 0.6777 0.1581 0.3275; 0.5571 0.1517 0.0774; 0.3627 0.8567 0.8725; 0.3793 0.8588 0.6216; 0.3602 0.8536 0.3727; 0.3931 0.8575 0.1224; 0.4643 0.5939 0.8280; 0.3283 0.5969 0.5760; 0.4344 0.5898 0.3237; 0.3234 0.5870 0.0728; 0.3657 0.3637 0.8694; 0.3840 0.3541 0.6224; 0.3625 0.3581 0.3733; 0.3903 0.3558 0.1216; 0.4207 0.0951 0.8292; 0.3138 0.0921 0.5778; 0.4269 0.0919 0.3251; 0.2984 0.0893 0.0745; 0.1235 0.8734 0.8703; 0.1349 0.8927 0.6214; 0.1102 0.8869 0.3762; 0.1498 0.8728 0.1336; 0.1978 0.6503 0.8241; 0.0768 0.6517 0.5756; 0.1859 0.6524 0.3271; 0.0776 0.6416 0.0793; 0.1215 0.3881 0.8753; 0.1366 0.3875 0.6255; 0.1130 0.3969 0.3779; 0.1370 0.3514 0.1246; 0.1657 0.1469 0.8435; 0.0661 0.1582 0.5658; 0.1771 0.1530 0.3196"}}, "notes_on_the_results": {"doubts": ["In every method the tetragonal cell has distorted with the cell's own period, and only 27% of the Hf and Zr that could have eight bonds keep them. That can halve its permittivity."]}, "run_times": ["one phase's search with PET-MAD, and its r²SCAN+rVV10 relaxations in our DFT code, 3 runs (94 atoms): 1,223 to 1,786 s each on 4 vCPUs (AMD EPYC).", "one phase's search with PET-MAD, and its r²SCAN+rVV10 relaxations in our DFT code, 3 runs (94 atoms): 1,847 to 3,118 s each on 8 vCPUs (AMD EPYC).", "one phase's r²SCAN+rVV10 relaxations in our DFT code as a clamped film, with starts and steps from PET-MAD, 3 runs (94 atoms): 163 to 497 s each on 8 vCPUs (AMD EPYC, Intel Xeon).", "r²SCAN+rVV10 relaxations and responses to fields and strains, for 3 phases, in our DFT code (94 atoms): 10,111 s on 16 vCPUs (Intel Xeon).", "the phases relaxed again in r²SCAN, in our DFT code, with steps from PET-MAD (94 atoms): 445 s on 8 vCPUs (Intel Xeon).", "r²SCAN relaxations and responses to fields and strains, for 3 phases, in our DFT code (94 atoms): 2,483 s on 16 vCPUs (Intel Xeon).", "the phases relaxed again in PBEsol, in our DFT code, with steps from PET-MAD (94 atoms): 630 s on 8 vCPUs (Intel Xeon).", "PBEsol relaxations and responses to fields and strains, for 3 phases, in our DFT code (94 atoms): 1,265 s on 16 vCPUs (AMD EPYC).", "the phases relaxed again in LDA, in our DFT code, with steps from PET-MAD (94 atoms): 193 s on 8 vCPUs (AMD EPYC).", "LDA relaxations and responses to fields and strains, for 3 phases, in our DFT code (94 atoms): 2,358 s on 16 vCPUs (Intel Xeon).", "HSE06 single points in our DFT code, with a search for lower electronic states (94 atoms): 30 s on one H100."]}